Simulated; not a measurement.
{"formula": "YScAu2Si2", "space_group": "P3m1", "property": "plasma frequency and Fermi velocity", "method": {"name": "r²SCAN", "program": "The DFT code and BoltzTraP2 26.3.1", "known_error": "In our tests on 28 metals, its plasma frequencies missed the measured ones by 13% in the median and were mostly too high, most of all in the magnets Fe and FeSn, at 1.7 and 2.6 times the measured."}, "notes": ["BoltzTraP2 interpolated the bands from 604 irreducible k-points. The sums over the Fermi surface are at 300 K, without spin–orbit coupling. The plasma frequency is Drude's, unscreened. All electrons are taken to have one mean free path λ, which isn't calculated. Correlations that make electrons heavier are left out."], "values": {"plasma_frequency_eV": 1.56, "rms_fermi_velocity_1e5_m_per_s": 2.74, "resistivity_times_mean_free_path_1e-16_ohm_m2": 79.9, "lowest_plasma_frequency_eV": 1.05, "highest_plasma_frequency_eV": 1.76, "resistivity_times_mean_free_path_along_best_axis_1e-16_ohm_m2": 66.2, "resistivity_times_mean_free_path_along_worst_axis_1e-16_ohm_m2": 136}, "structure": {"cell": {"a": 4.282, "c": 7.188}, "sites": [["Y", "1a", 0, 0, 0], ["Sc", "1a", 0, 0, 0.4981], ["Au", "1b", "1/3", "2/3", 0.3043], ["Au", "1c", "2/3", "1/3", 0.7581], ["Si", "1b", "1/3", "2/3", 0.6967], ["Si", "1c", "2/3", "1/3", 0.2234]], "relaxed_in": "r²SCAN", "starting_structure": "a calculated one from the Open Quantum Materials Database"}, "ground_state": {"method": "r²SCAN", "program": "dft", "energy_above_hull_meV_per_atom": 12, "magnetic_order": "none"}, "notes_on_the_results": {"notes": ["The plasma frequency is 1.76 eV in the ab plane and 1.05 along c, with a root mean square of 1.56. On their own k-mesh, these sums have 0.24 states per eV and atom at the Fermi level.", "The resistivity times λ is 66.2 × 10⁻¹⁶ Ω m² in the ab plane and 136 along c, with a harmonic mean of 79.9."]}, "run_times": {"this_property": ["r²SCAN single point with band energies, 2 runs (6 atoms, 450 k-points): 21 s (bands at 94 k-points) and 30 s (bands at 211 k-points) on 4 vCPUs (AMD EPYC).", "r²SCAN single point with band energies, 3 runs (6 atoms, 450 k-points): from 12 s (bands at 320 k-points) to 13 s (bands at 604 k-points) on 16 vCPUs (AMD EPYC), summing to 37 s.", "BoltzTraP2, band interpolation and Boltzmann transport, 3 runs (6 atoms, 5 bands): from 4 s (94 irreducible k-points) to 5 s (604 irreducible k-points) on 4 vCPUs (AMD EPYC), summing to 14 s.", "Together these used 14 vCPU-minutes."]}}